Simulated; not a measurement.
{"formula": "KCaF3", "space_group": "Pnma", "property": "Seebeck coefficient against doping and temperature", "of": {"carriers": "electrons"}, "method": {"name": "Boltzmann equation at a constant relaxation time, on r²SCAN's bands with spin–orbit coupling", "program": "The DFT code and BoltzTraP2 26.3.1", "known_error": "In our only tests with gaps over 1 eV in r²SCAN, on three oxides and TiCoSb, whose gaps reach 2.2 eV, it fell short of all 14 measured coefficients, typically by a third. Our checks add no k-points between the lines that a note describes, so a value can occasionally be off by several times what they show, above all where many bands cross near an edge, as in a supercell."}, "notes": ["Each mass is that of one parabolic band with as many electrons and the same conductivity or Seebeck coefficient.", "The values without an axis are for grains of all orientations side by side.", "While one sign of carrier conducts, the coefficient depends on how the relaxation time changes with energy, and not on its length. The second set of values has scattering in proportion to the density of states, which in doped crystals missed measurements by more, nearly always falling short, and sometimes had the wrong sign.", "The highest power factor is sought among the dopings of 10¹⁷ to 10²¹ per cm³ that give the coefficient the carriers' own sign, and leave the Fermi level within 0.5 eV of the gap.", "Doping only moves the Fermi level in the static crystal's bands, which is crude at 10²¹ per cm³. Phonon drag and polarons are left out, and whether the crystal can be so doped or so heated isn't calculated.", "The remaining notes are on the crystal's structure and ground state.", "The gap of a halide in r²SCAN is typically 25 to 35% too narrow, by our tests."], "caution": "The crystal's structure or ground state is in some doubt; see the notes after the results.", "structure": {"cell": {"a": 6.227, "b": 8.693, "c": 6.114}, "sites": [["K", "4c", 0.0423, 0.25, 0.489], ["Ca", "4a", 0, 0, 0], ["F", "4c", 0.4718, 0.25, 0.5835], ["F", "8d", 0.2098, 0.5445, 0.7083]], "relaxed_in": "r²SCAN", "starting_structure": "a calculated one from the Materials Project"}, "values": {"net_doping_per_cm3": [1e+18, 1e+19, 1e+20, 1e+21], "seebeck_coefficient_microvolt_per_K": {"300 K": [-420, -228, -77, null], "600 K": [-510, -314, -136, null], "900 K": [-563, -366, -179, null]}, "seebeck_coefficient_with_scattering_by_density_of_states_microvolt_per_K": {"300 K": [-375, -187, -52, null], "600 K": [-464, -269, -100, null], "900 K": [-516, -319, -138, null]}, "seebeck_coefficient_by_axis_microvolt_per_K": {"a": {"300 K": [-420, -228, -77, null], "600 K": [-510, -314, -136, null], "900 K": [-563, -366, -179, null]}, "b": {"300 K": [null, null, -76, null], "600 K": [null, null, -136, null], "900 K": [-563, -366, -179, null]}, "c": {"300 K": [-420, -228, -77, null], "600 K": [-510, -314, -136, null], "900 K": [-563, -366, -179, null]}}, "conductivity_over_relaxation_time_1e18_per_ohm_m_s": {"300 K": [0.049, 0.49, 4.8, null], "600 K": [0.049, 0.49, 4.8, null], "900 K": [0.048, 0.48, 4.7, null]}, "conductivity_over_relaxation_time_by_axis_1e18_per_ohm_m_s": {"a": {"300 K": [0.05, 0.49, 4.8, null], "600 K": [0.049, 0.49, 4.8, null], "900 K": [0.048, 0.48, 4.7, null]}, "b": {"300 K": [null, null, 4.8, null], "600 K": [null, null, 4.8, null], "900 K": [0.048, 0.48, 4.7, null]}, "c": {"300 K": [0.049, 0.49, 4.8, null], "600 K": [0.048, 0.48, 4.8, null], "900 K": [0.048, 0.48, 4.7, null]}}, "fermi_level_above_the_conduction_band_bottom_eV": {"300 K": [-0.06, 0.01, 0.13, null], "600 K": [-0.18, -0.05, 0.12, null], "900 K": [-0.31, -0.13, 0.09, null]}, "conductivity_mass_in_electron_masses": {"300 K": [0.57, 0.57, 0.58, null], "600 K": [0.58, 0.58, 0.59, null], "900 K": [0.59, 0.59, 0.6, null]}, "seebeck_mass_in_electron_masses": {"300 K": [0.56, 0.56, 0.57, null], "600 K": [0.57, 0.57, 0.57, null], "900 K": [0.57, 0.57, 0.57, null]}, "highest_power_factor_over_relaxation_time_1e10_W_per_m_K2_s": {"300 K": 3.1, "600 K": 8.8, "900 K": 16}, "doping_at_that_power_factor_per_cm3": {"300 K": 4e+19, "600 K": 1e+20, "900 K": 2e+20}, "seebeck_coefficient_at_that_power_factor_microvolt_per_K": {"300 K": -130, "600 K": -131, "900 K": -133}, "gap_of_these_bands_eV": 7.66}, "ground_state": {"method": "r²SCAN", "program": "dft", "energy_above_hull_meV_per_atom": 1, "magnetic_order": "none"}, "notes_on_the_results": {"notes": ["The bands have a gap of 7.66 eV, against a gap of 7.66 eV without spin–orbit coupling.", "Within 0.3 eV of their bottom, the conduction bands have minima at Γ (one valley).", "The sums count the calculated bands' states within 1.2 eV of the band edges, with BoltzTraP2's limit on the Fermi function's argument (fd._FD_XMAX) set to 60. For the second set, our script finds the mean squared velocity at each energy in bins of 0.005 meV, on up to eight randomly shifted k-meshes.", "BoltzTraP2 interpolated the bands from 464 k-points that symmetry leaves distinct, and misses further points near the edges by about 2 meV. The crystal's lattice planes lie up to 8.7 Å apart, so each k-point near a band edge was put on a line of 12 across the zone, at right angles to those planes. As a check, the sums were repeated with lines of half as many, and with a Fourier series that is smoother from one line to the next, each time with other random shifts. That changes the given tables of Seebeck coefficients and conductivities by 5% or less, with a coefficient's size taken as at least 86 μV/K and at most 500. Any that it changes by over 5%, or doesn't give, is null, as is an axis's coefficient wherever its conductivity is. So is any mass or power factor that rests on one, or itself changes by over 10%, or whose best doping isn't settled.", "A Seebeck coefficient is also null where the Fermi level would lie over 0.5 eV beyond the gap, which wasn't calculated.", "The remaining notes are on the crystal's structure and ground state.", "The crystal's relaxation began in space group P2_1/m with 20 atoms in the primitive cell, and ended within 0.03 Å of the higher symmetry of space group Pnma.", "Learned potentials relaxed some other structures of this formula and put them higher, and DFT didn't calculate them, so one may still be lower."]}, "run_times": {"this_property": ["r²SCAN+SOC single point with band energies, 3 runs (20 atoms, 36 k-points): from 31 s (bands at 40 k-points) to 50 s (bands at 91 k-points) on 16 vCPUs (AMD EPYC), summing to 1.9 min.", "r²SCAN+SOC single point with band energies, 2 runs (20 atoms, 36 k-points): 3.2 min (bands at 165 k-points) and 3.5 min (bands at 164 k-points) on 16 vCPUs (Intel Xeon).", "BoltzTraP2, band interpolation and Boltzmann transport, 3 runs (20 atoms, 38 bands): from 54 s (464 irreducible k-points) to 57 s (315 irreducible k-points) on 4 vCPUs (AMD EPYC), summing to 2.8 min.", "BoltzTraP2, band interpolation and search for valleys (20 atoms, 38 bands, 141 irreducible k-points): 3 s on 4 vCPUs (AMD EPYC).", "Together these used 2.5 vCPU-hours."]}}